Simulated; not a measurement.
{"formula": "NiSeO4", "space_group": "C2/c", "property": "effective masses", "method": {"name": "r²SCAN+U without spin–orbit coupling or phonons, as the bare bands' conductivity masses, averaged over each edge's carriers at 300 K", "program": "The DFT code and BoltzTraP2 26.3.1"}, "notes": ["A carrier's mass is the harmonic mean over directions.", "The distance to the next band is the least at one k-point, among the states within 0.1 eV of the edge.", "The moments are held in their order, which a real crystal may have lost at 300 K. Another order, even of nearly the same energy, can halve or double a heavy mass.", "These masses can depend strongly on the U, and with the same U two codes differed by a quarter in one of our tests. Real carriers in such a crystal may hop as small polarons, which are left out.", "Coordinates of k are in the reciprocal axes of the conventional cell.", "The remaining notes are on the crystal's structure and ground state.", "In our tests on oxides of divalent Mn or Ni, the gap in r²SCAN with a U was mostly too narrow, by up to 1.8 eV.", "r²SCAN+U can choose the wrong magnetic order, or give one to a crystal that really has none."], "caution": "Some of these results are doubtful; see the notes after them.", "structure": {"cell": {"a": 8.022, "b": 5.634, "c": 7.42, "beta": 96.61}, "sites": [["Ni", "4c", 0.25, 0.25, 0], ["Se", "4e", 0, 0.0965, 0.25], ["O", "8f", 0.0176, 0.2597, 0.0689], ["O", "8f", 0.1766, 0.0581, 0.7793]], "relaxed_in": "r²SCAN+U (U = 2.4 eV on Ni)", "starting_structure": "a calculated one from the Alexandria database"}, "values": {"electron_mass_mₑ": 6.2, "electron_masses_by_direction_mₑ": {"at 7° from [10−1]": 5.1, "along b": 5.8, "at 3° from [101]": 8.8}, "electron_density_of_states_mass_mₑ": 3.5, "effective_density_of_conduction_states_at_300_K_per_cm3": 1.7e+20, "conduction_bottom_at": "Γ", "distance_to_the_next_conduction_band_of_its_spin_eV": 0.85, "hole_mass_mₑ": 6.4, "hole_masses_by_direction_mₑ": {"at 2° from c": 3.6, "along b": 8.1, "at 2° from the normal to the bc plane": 14}, "hole_density_of_states_mass_mₑ": 14, "effective_density_of_valence_states_at_300_K_per_cm3": 1.3e+21, "valence_top_at": "near k = (0.2, 0.57, −0.03)", "distance_to_the_next_valence_band_of_its_spin_eV": 0.31}, "ground_state": {"method": "r²SCAN+U", "program": "dft", "energy_above_hull_meV_per_atom": 124, "magnetic_order": "antiferromagnetic"}, "notes_on_the_results": {"notes": ["The remaining notes are on the crystal's structure and ground state.", "The crystal lies 124 meV per atom above another structure of this formula, a measured one (COD 1537319) in space group Cmcm."], "on_the_method": {"known_error": "We have no test on magnets or on bands as narrow as its electrons' and holes', whose masses depend strongly on the functional and the U, and whose real carriers often hop as small polarons."}}, "run_times": {"this_property": ["r²SCAN+U single point with band energies, 6 runs (12 atoms, 256 k-points, spin-polarised): from 17 s (bands at 1 k-point) to 33 s (bands at 312 k-points) on 16 vCPUs (AMD EPYC), summing to 2.6 min.", "BoltzTraP2, band interpolation and Boltzmann transport (12 atoms, 6 bands, 666 irreducible k-points): 12 s on 4 vCPUs (Intel Xeon).", "Together these used 43 vCPU-minutes."]}}